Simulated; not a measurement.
{"formula": "Na7O2Br3", "space_group": "I4/mmm", "property": "orbital make-up of the electronic states", "method": {"name": "r²SCAN, with Löwdin's projections of the states", "program": "our DFT code", "known_error": "In our tests on 61 crystals, our DFT code and VASP agreed within 0.05 eV on a centre and 1 point on a share nine times in ten, but another choice of orbitals often changes a share by 10 to 60% of itself, and typically moves a centre by 0.1 eV, or by 0.3 for an early metal's d and 0.7 for a metal's p."}, "notes": ["Our DFT code projects the states on free atoms' orbitals, made orthogonal by Löwdin's method, and our own script averages over energy, so counts and shares are approximate.", "A shell's centre is the mean energy of the middle 80% of its filled states, over all its element's atoms, and its marks are the means around their 10% and 90% points. Its count includes its share of the bonds, so a formally empty shell has one too.", "What a shell has below the lowest energy that is counted, as in the 2s bands of N, O and F, is left out, so its count can be short.", "Energies are from the valence-band top, and states are counted down to −12 eV. A shell may have gaps between its marks, so its centre is a mean and needn't be a level. Weight in a distant band can pull a mark far out, and the centre too.", "The shares of the highest filled and the lowest empty state are means over any states that are degenerate with them. Those within 0.3 eV can differ, since a flatter band nearby can outweigh that state.", "These states are calculated without spin–orbit coupling, which would split Br 4p.", "The remaining notes are on the crystal's structure and ground state.", "The gap in r²SCAN is typically 20 to 30% too narrow, by our tests."], "caution": "Some of these results are doubtful; see the notes after them.", "values": {"filled_shells": {"O 2p": {"electrons_per_atom": 5.4, "centre_eV": -0.27, "lower_mark_eV": -0.5, "upper_mark_eV": -0.1}, "Br 4p": {"electrons_per_atom": 5.7, "centre_eV": -3.13, "lower_mark_eV": -3.7, "upper_mark_eV": -2.7}}, "shares_within_0.3_eV_of_the_valence_band_top_percent": {"O 2p": 91, "Br 4p": 3, "the rest": 6}, "shares_within_0.3_eV_of_the_conduction_band_bottom_percent": {"Br 4p": 2, "O 2p": 2, "the rest": 96}, "shares_of_the_highest_filled_state_percent": {"O 2p": 93, "Br 4p": 3, "the rest": 4}, "shares_of_the_lowest_empty_state_percent": {"the rest": 100}}, "structure": {"cell": {"a": 4.508, "c": 23.898}, "sites": [["Na", "2a", 0, 0, 0], ["Na", "4e", 0, 0, 0.1895], ["Na", "8g", 0, 0.5, 0.0951], ["O", "4e", 0, 0, 0.0953], ["Br", "2b", 0, 0, 0.5], ["Br", "4e", 0, 0, 0.312]], "relaxed_in": "r²SCAN", "starting_structure": "a calculated one, made by putting other elements into a structure from the Materials Project or the Crystallography Open Database and relaxing it with the learned potential PET-OMat"}, "ground_state": {"method": "r²SCAN", "program": "our DFT code", "energy_above_hull_meV_per_atom": 1, "magnetic_order": "none"}, "notes_on_the_results": {"notes": ["The rest of the states lies in shells that aren't named, such as most elements' outer s, or in no orbital, as between the atoms. At the conduction-band bottom it is so large that the named shells are a poor description. Most metals' empty p shells aren't projected on, so their neighbours' counts and shares take in part of that weight."]}, "run_times": {"this_property": ["Our DFT code, r²SCAN single point with density of states (12 atoms, 6×6×6 k-mesh, 13×13×13 k-mesh for the density of states): 22 s on 16 vCPUs (Intel Xeon)."]}}